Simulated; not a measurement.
{"film": "amorphous In–Hf–Zn oxide (In:Hf:Zn = 3:1:2)", "defect": "one added H", "series": "Added H atoms in amorphous In–Hf–Zn oxide (In:Hf:Zn = 3:1:2), from site to site", "method": "Plane-wave PAW DFT in our DFT code, at the one k-point (¼, ¼, ¼) and at the film's own fixed lattice. r²SCAN found the structures, with the middle of a smooth cutoff at 330 eV in the searches and then at 540 eV. HSE06, DD-PBE0 and HISS are single points at those structures, at 510 eV. DD-PBE0 has 1/ε∞ = 0.251 of exact exchange, by the film's calculated ε∞, and HISS is a double range-separated hybrid. An even number of electrons was relaxed without spin, and then tested for a lower magnetic state in r²SCAN, but in the hybrids only at saddles with a narrow gap. \"HSE06, relaxed\" is no single point, but has each structure converged again in HSE06. At each charge DFT relaxed starting structures about the site, and for a full shell that stayed there a learned potential proposed more. The lowest form at the site was taken, which needn't be the lowest in the cell. Where hops were searched, it then settled, step by step, into any lower minimum that it reaches with its electrons kept, either over less than 0.2 eV or, if that minimum is no hop away, by a way no higher than its lowest hop. Values are for the settled form unless they say otherwise. H was searched throughout one sphere, of radius 3.5 Å about an O, so its forms lie at different places. At +1 it's a hydroxyl. At −1 it was searched as H⁻ on metal, and separately as a hydroxyl beside two electrons that metals trap within 4.2 Å of the H, and a level takes the lower of those in each method unless it says otherwise. That second search mostly began by drawing two metals together as the O between them made way, or by making room for a lone pair on any Sn, Sb or Ge. It had no learned potential, hops or settling, so how fast its form arises is unknown, and charge 0 wasn't started from it. A formation energy has the Fermi level at the conduction edge, counts O from ½O₂ and H from ½H₂ at rest, and has Kumagai and Oba's correction for a charge's images. A level (q/q′) is the Fermi level at which those charges tie. Levels are counted from the same method's conduction edge in the perfect cell, with its atoms at rest, so a negative one is in the gap and a positive one in the band. That edge is at Γ, from a 2×2×2 mesh. Electrons that spread over more than a quarter of the atoms are the band's, and give no value. Atoms' shares and charges, lengths and harmonic wavenumbers are r²SCAN's. A free energy adds the ideal gas and three modes for each atom that comes or goes, and no other change in the film's vibrations or edges. To see whether the glass itself had relaxed, each full shell's form was undone, with any missing O put back in the best of up to 25 holes. A form one hop away wasn't, and may include such a gain. It's the end of one of the lowest few hops, and others may end lower. A metal counts as bonded to O and to H within 2.65 and 2.45 Å for In, 2.75 and 2.45 Å for Hf and 2.5 and 2.25 Å for Zn. A bond to O is broken or made if it passes that by 0.15 Å on both sides. Coordinates are in Å from the O, the vacant site, the H or the middle of two H.", "film's_making": "The film is modelled by 6 cubic and periodic cells of 145 atoms, with no surface and no hydrogen of their own. They're fully oxidised (In at +3, Hf at +4, Zn at +2), so no cation dopes them, and they have no carriers. A learned potential cooled each from a melt, at 30 K/ps from 1,900 to 700 K, at no pressure. Its cations began mixed at random, and cells so small can't show whether they would separate. 1 more of this film's cells was dropped for beginning to crystallise. r²SCAN relaxed the cells to zero pressure, though a cube keeps a shear stress, mostly of 1 to 2 GPa, and aged them: it put a vacancy (neutral, and +2) or a proton at each O, or a hydride beside each metal atom, relaxed, undid that and relaxed again, and kept forms that were over 0.04 eV lower with no O–O or metal–metal bond. A wider search can still find lower ones. A sputtered or ALD film isn't made so, and its structure may differ.", "known_errors": "A random sample of defects was repeated, across some tens of amorphous oxides of In or Sn with various other cations. At the same structures, 34 r²SCAN levels differed in VASP by 0.03 eV, and 70 formation energies by 0.05 (root mean squares; 2 and 4% of the gap). From each method's conduction edge, 136 levels lay on average 0.53 eV higher in r²SCAN than in the RPA with G₀W₀'s edge, and 0.38 higher in HSE06 (20 and 14% of G₀W₀'s gap). DD-PBE0's and HISS's differed from the RPA's by 2 and 4% of it (root mean squares), though their gaps are 19 and 23% wider. None of those was a one-electron level, or that of a hydroxyl's own search. At 16 sites in ten oxides with other cations than In, Ga and Zn, about 50% more starts were added to r²SCAN's search for a hydroxyl at −1. Fourteen kept their energy within 0.05 eV. One came out 0.09 eV higher, and one 0.74 lower, which lowers its level by about a third of r²SCAN's gap. The following tests are of the same methods in amorphous In–Ga–Zn oxides. At 34 sites r²SCAN's search was repeated with twice the effort and another seed. Of their 60 forms, 49 kept their energy within 0.05 eV. Seven came out lower, by up to 0.4 eV (about 30% of r²SCAN's gap), and four higher, by up to 0.75. Forms in five compositions were relaxed again in cells eight times as large, in r²SCAN at the lower cutoff and with no new search. Some bare vacancies then gave their electrons to the band, and fell by 0.4 to 1.5 eV (30% of r²SCAN's gap or more), so the small cell can hold forms that a film wouldn't. They were all three neutral ones whose filled level lay within 0.3 eV of the conduction edge, three of 13 from there to 0.7, and seven of nine at +1 within 0.6, but none of 13 deeper forms. With electrons kept at the defect, 39 levels moved by 0.05 eV (root mean square; 4% of that gap), and 81 formation energies by 0.06, but 20 others, in which more than five atoms move over 0.5 Å, by 0.18 (15%). Those tests were made before the hydroxyl was searched at −1. With about twice the starts its energy stayed within 0.05 eV at 17 of 24 sites, fell at six, by up to 0.3 eV (about 25% of r²SCAN's gap), and rose at one, by 0.4. A site then also starts from the whole cell's other minima, which lowered about one in eight, by a median of 0.3 eV and up to 1.2. Others may be missed by as much. In cells eight times as large, 20 forms with two electrons trapped beside one H were relaxed again too. Five of the nine whose filled level lay over r²SCAN's conduction edge or within 0.3 eV of it gave them to the band, but none of 11 deeper ones. With their electrons kept, their levels moved by 0.05 eV (root mean square; 3% of r²SCAN's gap). With the hydroxyl, 13 r²SCAN levels differed in VASP by 0.02 eV (2% of the gap), and 11 lay on average 0.57 eV over the RPA's, HSE06's 0.36 over, DD-PBE0's 0.04 under and HISS's 0.06 over (19, 12, 1 and 2% of G₀W₀'s gap). The correction for images puts its whole charge at the H, which by a model of two point charges lowers its level by about 0.02 eV.", "lab_check": "Nothing that this method gives for defects in this film has been checked against measurements. Against six measured amorphous oxides with Sn or Mg, HSE06's gaps were on average 31% too narrow, and HISS's and DD-PBE0's 12 and 15% off (root mean squares). What follows is of the same method in oxides of In, Ga and Zn alone. We found no measured thermodynamic level or formation energy of this defect in an amorphous film, so those and their trends with composition are unchecked. r²SCAN and HSE06 make H a shallow donor in crystalline ZnO, In₂O₃ and β-Ga₂O₃, as H or muonium is observed to be, while DD-PBE0 and HISS put its (+1/−1) level 0.3 eV under β-Ga₂O₃'s conduction edge. In dense amorphous InGaZnO₄ each method makes the lowest H⁺ stabler than the lowest H⁻ up to the conduction edge, in all eight cells, and in HSE06 no neutral atom was stable at any of 58 sites, as measured carriers and muons imply. A hydroxyl beside two trapped electrons, which was searched after that check, is stabler than the cell's lowest H⁺ at the edge in one of them in DD-PBE0 and HISS, and in none in r²SCAN or HSE06. With no bar set, H⁻'s filled level there (at the 50 or so sites where it stood out from the valence band) was on average 27% shallower in HSE06 than a measured state that grows with H but may be OH's, and 3 to 6% deeper in HISS and DD-PBE0. Five of hydrogen's harmonic wavenumbers in crystalline ZnO and In₂O₃ were 5.3% from measured ones in r²SCAN (root mean square, with the stretches' anharmonicity taken out), which just misses our bar of 5%. HSE06's gap of amorphous InGaZnO₄ is 21% under measured ones, and DD-PBE0's and HISS's are 8 to 9% over.", "cell": {"atoms": "In30 Hf10 Zn20 O85", "side_Å": 12.23, "film's_density_g/cm³": 7.16}, "site": "cell 6, site 91, an O that was chosen at random, apart from its cell's others", "cell's_gap_eV": {"r²SCAN": 1.26, "HSE06": 2.25, "DD-PBE0": 2.96, "HISS": 3.13, "HSE06, relaxed": 2.32}, "calculated_static_permittivity_in_the_correction": 17.2, "charges": [{"charge": "+1", "starting_structures": "60, of which 10 went to another place or bonding", "hydrogen_is": "a hydroxyl", "hydrogen": [{"nearest_O_Å": 0.986, "next_O_Å": 1.76, "between_those_O_Å": 2.74, "nearest_O's_metals": "Zn at 1.96 Å (4 O), Hf at 2.12 Å (7 O)", "Bader_charge_e": 0.61}], "from_the_chosen_site_Å": 2.29, "film's_change": {"furthest_move": "Zn by 1.33 Å", "move_over_0.5_Å": "1 Zn", "bonds_broken": "1 Zn–O", "bonds_made": "1 Hf–O and 1 Zn–O"}, "atoms_within_3.5_Å_xyz": "H 0.00 0.00 0.00; O -0.11 -0.62 0.76; O 0.01 1.33 -1.16; O 2.00 -0.75 -0.85; Zn -0.67 0.68 2.12; Zn -1.56 0.46 -1.87; Hf 1.44 -2.05 0.65; Hf 1.95 1.16 -1.68; O -1.68 -1.42 -1.85; O -2.71 1.03 -0.37; In -1.27 2.79 -0.22; O 1.07 1.59 2.61; O -1.45 2.40 1.92; O 2.74 2.02 -0.04; O 0.75 -3.22 -0.94", "H's_wavenumbers_cm⁻¹": [3290, 1106, 856], "formation_energy_eV": {"r²SCAN": -0.36, "HSE06": -0.18, "DD-PBE0": 0.14, "HISS": 0.22, "HSE06, relaxed": -0.15}, "of_which_the_images'_correction_in_r²SCAN_eV": 0.09, "to_add_for_a_free_energy_eV": {"for its H, against 0.05 bar of H₂": {"100 °C": 0.44, "250 °C": 0.57}}}, {"charge": "0", "searched_without": "any start from the hydroxyl beside trapped electrons, which with one electron may be a form too, and the lowest", "starting_structures": "2, of which 1 gave electrons to the conduction band", "hydrogen_is": "H on metal", "hydrogen": [{"nearest_O_Å": 2.229, "its_metals": "Zn at 1.72 Å (4 O), In at 2.13 Å (5 O)", "Bader_charge_e": -0.18}], "from_the_chosen_site_Å": 3.45, "film's_change": {"furthest_move": "O by 0.20 Å"}, "formation_energy_eV": {"r²SCAN": 2.12, "HSE06": 2.44, "DD-PBE0": 2.44, "HISS": 2.57}}, {"charge": "−1", "searched_as": "H⁻ on metal", "starting_structures": "45, of which 13 went to another place or bonding and 4 gave electrons to the conduction band", "hydrogen_is": "H on metal", "hydrogen": [{"nearest_O_Å": 2.41, "its_metals": "Zn at 1.75 Å (4 O), In at 1.84 Å (5 O)", "Bader_charge_e": -0.44}], "from_the_chosen_site_Å": 3.41, "film's_change": {"furthest_move": "O by 0.38 Å", "bonds_broken": "1 Zn–O"}, "atoms_within_3.5_Å_xyz": "H 0.00 0.00 0.00; Zn 0.05 1.68 -0.49; In 0.21 -1.80 0.32; Zn 1.02 0.51 2.02; O -1.25 0.82 -1.89; O 1.75 1.58 0.57; O -0.47 -0.91 2.28; O 2.36 -1.29 -0.20; O -2.34 1.06 0.91; O -0.39 -2.17 -1.62; Zn -0.05 -0.58 -2.80; Zn 3.08 0.54 -0.45; Hf -3.07 0.27 -0.78; O -2.98 -1.66 0.09; O -0.73 3.35 0.47", "H's_wavenumbers_cm⁻¹": [1665, 759, 670], "highest_filled_Kohn–Sham_level_with_over_8%_on_H,_where_near_or_over_the_valence_edge_eV": {"r²SCAN": -1.1, "HSE06": -1.97, "DD-PBE0": -2.68, "HISS": -2.71, "HSE06, relaxed": -2.03}, "formation_energy_eV": {"r²SCAN": 1.1, "HSE06": 1.01, "DD-PBE0": 0.69, "HISS": 0.68, "HSE06, relaxed": 0.97}, "of_which_the_images'_correction_in_r²SCAN_eV": 0.09, "a_lower_form_one_hop_away": {"hop": "from H on metal to a hydroxyl", "barrier_in_r²SCAN_eV": 0.44, "formation_energy_eV": {"r²SCAN": 0.91, "HSE06": 0.8, "DD-PBE0": 0.49, "HISS": 0.71, "HSE06, relaxed": 0.76}}, "to_add_for_a_free_energy_eV": {"for its H, against 0.05 bar of H₂": {"100 °C": 0.31, "250 °C": 0.43}}}, {"charge": "−1", "searched_as": "a hydroxyl beside two trapped electrons", "starting_structures": "102, of which 34 gave electrons to the conduction band, 25 went to another place or bonding and 7 trapped their charge elsewhere in the film", "hydrogen_is": "a hydroxyl", "hydrogen": [{"nearest_O_Å": 0.998, "next_O_Å": 1.58, "between_those_O_Å": 2.57, "nearest_O's_metals": "Zn at 2.09 Å (5 O), In at 2.16 Å (5 O), In at 2.19 Å (4 O)", "Bader_charge_e": 0.62}], "trapped_electrons": {"of_the_highest_filled_level": "In with 4 O has 27% (and gains 0.83 e), In with 5 O has 8% (and gains 0.25 e)", "closest_of_those_metals": "In–In at 3.09 Å, against 3.72 in the perfect film"}, "from_the_chosen_site_Å": 3.08, "film's_change": {"furthest_move": "O by 2.92 Å", "move_over_0.5_Å": "2 O, 1 Zn and 1 In", "bonds_broken": "2 In–O and 2 Zn–O", "bonds_made": "1 In–O and 3 Zn–O"}, "atoms_within_3.5_Å_xyz": "H 0.00 0.00 0.00; O -0.76 -0.21 -0.62; O 1.28 0.09 0.93; Zn 1.59 1.69 -0.30; In 1.41 -2.01 0.60; O 1.02 1.15 -2.14; In -2.28 -1.20 0.61; Zn -0.38 -1.50 -2.22; In -1.62 1.46 -1.70; O 1.51 -1.76 -1.51; O -1.54 0.42 2.38; O -0.60 -2.76 0.75; O 0.25 2.86 0.72; O -2.71 1.67 0.07; Hf -1.70 2.34 1.72; In 1.85 0.06 2.88", "H's_wavenumbers_cm⁻¹": [2986, 1158, 962], "trapped_electrons'_Kohn–Sham_level_eV": {"r²SCAN": -0.51, "HSE06": -1.04, "DD-PBE0": -1.71, "HISS": -1.5, "HSE06, relaxed": -1.09}, "formation_energy_eV": {"r²SCAN": 0.73, "HSE06": 0.65, "DD-PBE0": 0.33, "HISS": 0.61, "HSE06, relaxed": 0.6}, "of_which_the_images'_correction_in_r²SCAN_eV": 0.1, "to_add_for_a_free_energy_eV": {"for its H, against 0.05 bar of H₂": {"100 °C": 0.43}}, "relaxed_at_+1,_in_r²SCAN_at_the_lower_cutoff": {"over_the_form_given_at_+1_eV": 0.99, "film's_furthest_atom_from_its_first_place_Å": 2.79}}], "level_(+1/−1)_from_the_conduction_edge_eV": {"r²SCAN": 0.54, "HSE06": 0.41, "DD-PBE0": 0.09, "HISS": 0.19, "HSE06, relaxed": 0.38}, "that_level_with_each_form_at_−1_eV": {"searched as H⁻ on metal": {"r²SCAN": 0.73, "HSE06": 0.6, "DD-PBE0": 0.27, "HISS": 0.23, "HSE06, relaxed": 0.56}, "searched as a hydroxyl beside two trapped electrons": {"r²SCAN": 0.54, "HSE06": 0.41, "DD-PBE0": 0.09, "HISS": 0.19, "HSE06, relaxed": 0.38}}, "that_level_with_the_lower_forms_one_hop_away_eV": {"r²SCAN": 0.54, "HSE06": 0.41, "DD-PBE0": 0.09, "HISS": 0.19, "HSE06, relaxed": 0.38}, "stable_charge_at_the_conduction_edge,_before_any_hop": {"r²SCAN": "+1", "HSE06": "+1", "DD-PBE0": "+1", "HISS": "+1", "HSE06, relaxed": "+1"}, "those_methods_agree_on_it": true, "notes": ["At charge +1, the film doesn't go back once the defect is undone, but in r²SCAN stays 0.44 eV over where it began.", "At charge 0, in relaxed HSE06, the electrons lie in the conduction band, so there is no value.", "At charge 0, the program warns of gap_may_close in relaxed HSE06.", "At charge 0, relaxing in HSE06 led to another structure, with a move of 1.6 Å, so that has no value.", "In the second form at −1, the film doesn't go back once the defect is undone, but in r²SCAN stays 0.21 eV over where it began."], "note_on_the_runs": "A run of rough relaxations has up to four, with the time of all and the steps of the longest.", "run_times": ["rough r²SCAN relaxations of a search, in our DFT code, 62 runs (145 to 146 atoms): 90 to 2,181 s each on 4 vCPUs (AMD EPYC, Intel Xeon).", "relaxations with a learned potential, and not DFT, 2 runs (146 atoms): 7 to 9 s each on one shared H100.", "r²SCAN relaxation and single point, in our DFT code, 7 runs (145 to 146 atoms): 191 to 494 s each on 8 vCPUs (AMD EPYC, Intel Xeon).", "single points in HSE06, DD-PBE0, HISS, with the search for lower states, in our DFT code (146 atoms): 1,195 s on 16 vCPUs (Intel Xeon).", "HSE06 relaxation and single point, in our DFT code, 5 runs (145 to 146 atoms): 23 to 96 s each on one H100.", "r²SCAN force constants by finite differences, in our DFT code, 3 runs (146 atoms): 210 to 1,190 s each on 8 vCPUs (AMD EPYC, Intel Xeon).", "single points in HSE06, DD-PBE0, HISS, with the search for lower states, in our DFT code, 4 runs (145 to 146 atoms): 45 to 78 s each on one H100.", "the molecule H₂ in each method, in our DFT code (2 atoms): 128 s on 8 vCPUs (AMD EPYC).", "single points in r²SCAN, HSE06, DD-PBE0, HISS, with the search for lower states, in our DFT code (145 atoms): 132 s on one H100.", "single points in HSE06, with the search for lower states, in our DFT code (145 atoms): 41 s on one H100."]}